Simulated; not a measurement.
{"formula": "K3AgF7", "space_group": "Cm", "property": "effective masses", "method": {"name": "r²SCAN without spin–orbit coupling or phonons, as the bare bands' conductivity masses, averaged over each edge's carriers at 300 K", "program": "The DFT code and BoltzTraP2 26.3.1"}, "notes": ["A carrier's mass is the harmonic mean over directions.", "The distance to the next band is the least at one k-point, among the states within 0.1 eV of the edge.", "A density-of-states mass is that of one band with both spins which would hold as many carriers.", "The moments are held in their order, which a real crystal may have lost at 300 K. Another order, even of nearly the same energy, can halve or double a heavy mass.", "Values are capped at 50 mₑ. A heavier mass is only rough, and the interpolation's noise can make it far too light.", "Coordinates of k are in the reciprocal axes of the conventional cell.", "The remaining notes are on the crystal's structure and ground state.", "r²SCAN can choose the wrong magnetic order, or give one to a crystal that really has none."], "caution": "Some of these results are doubtful; see the notes after them.", "values": {"electron_mass_mₑ": "over 50", "electron_masses_by_direction_mₑ": {"along b": 22, "along [101]": "over 50", "at 2° from [10−1]": "over 50"}, "electron_density_of_states_mass_mₑ": 19, "effective_density_of_conduction_states_at_300_K_per_cm3": 2.1e+21, "conduction_bottom_at": "zone-boundary point k = (0.5, 0.5, 0)", "distance_to_the_next_conduction_band_of_its_spin_eV": "over 5", "distance_to_the_conduction_bottom_of_the_other_spin_eV": 0.1, "hole_mass_mₑ": 42, "hole_masses_by_direction_mₑ": {"along b": 25, "at 9° from a": 38, "at 9° from the normal to the ab plane": "over 50"}, "hole_density_of_states_mass_mₑ": 29, "effective_density_of_valence_states_at_300_K_per_cm3": 3.9e+21, "valence_top_at": "Γ", "distance_to_the_next_valence_band_of_its_spin_eV": 0.0, "distance_to_the_valence_top_of_the_other_spin_eV": 0.01}, "structure": {"cell": {"a": 7.235, "b": 7.674, "c": 7.046, "beta": 108.97}, "sites": [["K", "2a", 0, 0, 0], ["K", "4b", 0.1108, 0.2631, 0.549], ["Ag", "2a", 0.4976, 0, 0.0626], ["F", "2a", 0.3763, 0, 0.3029], ["F", "2a", 0.6071, 0, 0.8208], ["F", "2a", 0.9078, 0, 0.6146], ["F", "4b", 0.1755, 0.3208, 0.2029], ["F", "4b", 0.3177, 0.1765, 0.9188]], "relaxed_in": "r²SCAN", "starting_structure": "a calculated one from the Alexandria database"}, "ground_state": {"method": "r²SCAN", "program": "dft", "energy_above_hull_meV_per_atom": 43, "magnetic_order": "ferromagnetic", "kind_of_order_is_decided_in_this_method": false}, "notes_on_the_results": {"notes": ["Electrons, whose edge lies at the zone-boundary point k = (0.5, 0.5, 0): 22.3 mₑ along b, 140 along [101] and 2000 at 2° from [10−1], with a harmonic mean of 57. Their density-of-states mass, that of one band with both spins which would hold as many carriers as all their valleys do, is 19.0 mₑ. At the edge's own wavevector, the next band of its spin lies 7.12 eV higher. Among the states within 0.1 eV of the edge, that vertical distance falls to about 5.47 eV. The other spin's edge lies about 0.10 eV higher.", "Holes, whose edge lies at Γ: 24.7 mₑ along b, 38.2 at 9° from a and 220 at 9° from the normal to the ab plane, with a harmonic mean of 42.0. Their density-of-states mass, that of one band with both spins which would hold as many carriers as all their valleys do, is 29.1 mₑ. At the edge's own wavevector, the next band of its spin lies 0.04 eV lower. Among the states within 0.1 eV of the edge, that vertical distance falls to zero. The other spin's edge lies about 0.01 eV lower.", "The gap of these bands, 0.77 eV, is well under HSE06's, 2.03, so their edges may be other states than the real ones, or have other shapes.", "The remaining notes are on the crystal's structure and ground state.", "The crystal's relaxation moved far from the starting structure.", "The magnetic order is undecided, since the lowest states are too close to rank with confidence.", "Without a U, the gap in r²SCAN of a compound with moments on an open d shell can be several times too narrow."], "on_the_method": {"known_error": "We have no test on magnets or on bands as narrow as its electrons' and holes', whose masses depend strongly on the functional, and whose real carriers often hop as small polarons."}}, "run_times": {"this_property": ["r²SCAN single point with band energies, 5 runs (11 atoms, 240 k-points, spin-polarised): from 9 s (bands at 1 k-point) to 1.7 min (bands at 320 k-points) on 16 vCPUs, summing to 2.9 min.", "BoltzTraP2, band interpolation and Boltzmann transport (11 atoms, 10 bands, 349 irreducible k-points): 6 s on 4 vCPUs (AMD EPYC).", "Together these used 47 vCPU-minutes."]}}